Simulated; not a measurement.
{"formula": "KTl2TiBr6", "space_group": "P-1", "property": "a calculation that gave no result", "of": {"calculation": "magnetocrystalline anisotropy", "settings": {"functional": "r2SCAN", "self-consistent": false}}, "method": {"name": "magnetocrystalline anisotropy, for the crystal as relaxed in r²SCAN+U+rVV10 (U = 1.4 eV on Ti)", "program": "dft"}, "notes": ["The remaining notes are on the crystal's structure and ground state.", "In our tests on five chlorides and bromides, the gap in r²SCAN with a U was up to 1.5 eV too narrow.", "r²SCAN+U+rVV10 can choose the wrong magnetic order, or give one to a crystal that really has none.", "A U can give moments to a compound with one d electron that really has none, as it does the metal SrVO₃, and VO₂, whose ions really pair.", "With a U, an order of the d orbitals can distort a crystal far more than it really does."], "caution": "The crystal's structure or ground state is in some doubt; see the notes after the results.", "structure": {"cell": {"a": 7.365, "b": 7.457, "c": 7.489, "alpha": 66.48, "beta": 66.64, "gamma": 66.59}, "sites": [["K", "1a", 0, 0, 0], ["Tl", "2i", 0.2643, 0.2561, 0.2677], ["Ti", "1h", 0.5, 0.5, 0.5], ["Br", "2i", 0.1779, 0.3682, 0.6893], ["Br", "2i", 0.3014, 0.8205, 0.6336], ["Br", "2i", 0.3719, 0.6944, 0.1796]], "relaxed_in": "r²SCAN+U+rVV10 (U = 1.4 eV on Ti)", "starting_structure": "a calculated one from the Alexandria database"}, "ground_state": {"method": "r²SCAN+U+rVV10", "program": "dft", "energy_above_hull_meV_per_atom": 19, "magnetic_order": "ferromagnetic", "kind_of_order_is_decided_in_this_method": false}, "notes_on_the_results": {"notes": ["The anisotropy is not settled, since second variation couldn't be solved, and self-consistent runs alone aren't made for an order of so low a symmetry. The finest k-mesh has 60 points, with a smearing of 0.05 eV.", "The remaining notes are on the crystal's structure and ground state.", "The crystal's relaxation began in space group R3 with 10 atoms in the primitive cell, and didn't keep that symmetry.", "The magnetic order is undecided, since the lowest states are too close to rank with confidence. The spins lie 7.4 Å or more apart and hardly couple, so they would be paramagnetic at all but the lowest temperatures.", "The gap depends on the order: in r²SCAN+U+rVV10 and on the same k-points, another state, with opposed spins and no net moment, has a gap that is 0.21 eV wider."]}, "run_times": {"this_calculation": ["r²SCAN single point with force-theorem magnetic anisotropy, stopped by an error (10 atoms, 3×3×3 k-mesh, spin-polarised): 41 s on 16 vCPUs (Intel Xeon).", "r²SCAN single point (10 atoms, 3×3×3 k-mesh, spin-polarised): 93 s on 4 vCPUs (Intel Xeon).", "r²SCAN single point (10 atoms, 60 k-points, spin-polarised): 28 s on 16 vCPUs (Intel Xeon).", "pymatgen, Ewald sums of magnetic dipoles: 1 s on 4 vCPUs (AMD EPYC).", "Together these used 25 vCPU-minutes."]}}